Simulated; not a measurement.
{"formula": "Cu2AuSi", "space_group": "Pnma", "property": "plasma frequency and Fermi velocity", "method": {"name": "r²SCAN", "program": "The DFT code and BoltzTraP2 26.3.1", "known_error": "In our tests on 28 metals, its plasma frequencies missed the measured ones by 13% in the median and were mostly too high, most of all in the magnets Fe and FeSn, at 1.7 and 2.6 times the measured."}, "notes": ["BoltzTraP2 interpolated the bands from 1078 irreducible k-points. The sums over the Fermi surface are at 300 K, without spin–orbit coupling. The plasma frequency is Drude's, unscreened. All electrons are taken to have one mean free path λ, which isn't calculated. Correlations that make electrons heavier are left out."], "values": {"plasma_frequency_eV": 4.78, "rms_fermi_velocity_1e5_m_per_s": 5.99, "resistivity_times_mean_free_path_1e-16_ohm_m2": 14.0, "lowest_plasma_frequency_eV": 4.16, "highest_plasma_frequency_eV": 5.41, "resistivity_times_mean_free_path_along_best_axis_1e-16_ohm_m2": 12.1, "resistivity_times_mean_free_path_along_worst_axis_1e-16_ohm_m2": 16.9}, "structure": {"cell": {"a": 7.013, "b": 7.152, "c": 4.486}, "sites": [["Cu", "8d", 0.1631, 0.0654, 0.089], ["Au", "4c", 0.0133, 0.25, 0.5841], ["Si", "4c", 0.3599, 0.25, 0.422]], "relaxed_in": "r²SCAN", "starting_structure": "a calculated one from the Alexandria database"}, "ground_state": {"method": "r²SCAN", "program": "dft", "energy_above_hull_meV_per_atom": 57, "magnetic_order": "none"}, "notes_on_the_results": {"notes": ["The plasma frequency is 5.41 eV along a, 4.70 along c and 4.16 along b, with a root mean square of 4.78. On their own k-mesh, these sums have 0.34 states per eV and atom at the Fermi level.", "The resistivity times λ is 12.1 × 10⁻¹⁶ Ω m² along a, 13.9 along c and 16.9 along b, with a harmonic mean of 14.0."]}, "run_times": {"this_property": ["r²SCAN single point with band energies, 8 runs (16 atoms, 192 k-points): from 8 s (bands at 69 k-points) to 49 s (bands at 320 k-points) on 16 vCPUs, summing to 3.9 min.", "BoltzTraP2, band interpolation and Boltzmann transport, 4 runs (16 atoms, 7 bands): from 5 s (69 irreducible k-points) to 11 s (1,078 irreducible k-points) on 4 vCPUs (AMD EPYC), summing to 26 s.", "Together these used 64 vCPU-minutes."]}}